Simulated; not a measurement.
{"formula": "TiNiZn", "space_group": "Cmcm", "property": "optical response and colour of a metal", "method": {"name": "r²SCAN", "program": "dft", "known_error": "In our tests on 21 metals, its reflectance near 633 nm missed the measured one by 4 percentage points in the median, but by 19 to 28 in copper, TiN and AuAl₂, and in an earlier test by 38 in VN."}, "notes": ["The spectrum is that of independent particles, without local fields or spin–orbit coupling. The free electrons' damping isn't calculated, but taken as 0.1 eV. The transitions between bands are smeared by 0.1 eV, and their lifetimes, which would smooth peaks and dips, are left out.", "A reflectance is a flat surface's at normal incidence, and the colour is that of its mirror reflection in daylight. They and ε are means over polarisations. The film is free-standing and has that mean ε, and the sunlight is AM1.5G. The sphere is far smaller than the wavelength, and a value for a range is a mean over photon energy.", "The lowest plasmon is taken as the first energy at which ε₁ rises through zero with an ε₂ under 2, or under 5 if that zero is sharp. The strongest peak of energy loss can lie far higher. Over 8 eV ε₁ often grazes zero, so the plasmon can be many eV wide, and another zero could have counted. Its energy hasn't been tested against measurement."], "structure": {"cell": {"a": 4.077, "b": 7.911, "c": 4.974}, "sites": [["Ti", "4c", 0, 0.3074, 0.25], ["Ni", "4c", 0, 0.6209, 0.25], ["Zn", "4a", 0, 0, 0]], "relaxed_in": "r²SCAN", "starting_structure": "a calculated one from the Alexandria database"}, "values": {"unscreened_plasma_energy_of_free_electrons_eV": 2.99, "least_unscreened_plasma_energy_over_polarisations_eV": 2.82, "polarisation_of_plasmon_and_onset": "none, as they are those of the mean ε", "lowest_plasmon_eV": 14.83, "interband_onset_eV": null, "reflectance_percent": {"450 nm": 53, "550 nm": 54, "633 nm": 59, "650 nm": 59}, "permittivity_at_633_nm": {"ε1": -0.56, "ε2": 26}, "interband_ε2": {"0.5 eV": 84, "0.75 eV": 59, "1 eV": 41, "1.25 eV": 29, "1.5 eV": 21, "2 eV": 24, "3 eV": 13, "5 eV": 6.6}, "plasmonic_quality_−ε1/ε2_at_633_nm": 0.02, "colour_CIELAB": {"L*": 79, "a*": 2, "b*": 2, "C*": 3}, "sunlight_absorbed_by_an_opaque_piece_percent": 42, "daylight_through_a_10_nm_film_percent": 21, "width_of_hyperbolic_range_eV": 0.0, "absorption_of_a_small_sphere_in_water_um2_per_um3": {"400 to 700 nm": 15, "700 to 1350 nm": 4.8}, "mean_interband_ε2_from_800_to_2500_nm": 44}, "ground_state": {"method": "r²SCAN", "program": "dft", "energy_above_hull_meV_per_atom": 0, "magnetic_order": "none"}, "notes_on_the_results": {"notes": ["The free electrons' plasma energy is 2.99 eV (2.8 along a, 3.0 along b and 3.1 along c). The mean ε₁ first rises through zero at 0.27 eV, but with an ε₂ of 121 that is too damped to count as a plasmon. The lowest zero that is sharp, or has little loss, is the plasmon at 14.83 eV.", "Up to 8 eV, the mean ε₂ of the transitions between bands has local peaks of 28 at 1.8 eV and 15 at 3.9 eV. It is already over 1 at 0.3 eV, the lowest energy that is looked at, so no onset is given. A clear window, in which it stays under 1 just above the plasmon, is looked for only where the plasmon lies under 5 eV.", "At 633 nm, by axis, ε is 6.2 + 30i along a, −2.0 + 29i along b and −5.8 + 19i along c. Depending on the polarisation, it reflects 57% along a, 61% along b and 59% along c, a contrast of 4 points.", "Between 0.5 and 5 eV, a small sphere of it in water absorbs with its most prominent peak at 3.56 eV, where its cross-section for each volume is 29 μm² per μm³ and ε is −0.11 + 11i for the polarisation that absorbs most. By 5 eV that cross-section has risen further, to 81. The sphere's plasmon needs ε₁ near −3.5 and a small ε₂.", "From 1.11 eV to 2.37 eV, ε₁ is negative for one polarisation and positive for another, and that is the widest of several such stretches. But to count as hyperbolic it has to be larger in size than ε₂ in both, and no such range is 0.05 eV wide. Within that stretch it comes nearest at 1.45 eV, where ε is 8.3 + 17i along a, 5.8 + 25i along b and −12 + 24i along c."]}, "run_times": {"this_property": ["r²SCAN single point with independent-particle optics (6 atoms, 756 k-points, 46 empty bands): 22 min on 4 vCPUs (AMD EPYC)."]}}